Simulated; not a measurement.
{"formula": "C8H2Ni2O6", "space_group": "R3m", "property": "magnetic ground state among collinear orders", "method": {"name": "r²SCAN+rVV10", "program": "dft", "known_error": "On insulators without a U in our tests, it told rightly whether a magnet has a net moment or is an antiferromagnet in 124 of 135, missed measured ordered moments by 0.4 μB on average, and gave an order to 9 of 22 that really have none. Its competing phases and elements may have used any of our builds. Put on one zero, their energies agreed within 0.13 meV per atom in nine of ten, but about one magnetic run in fifty ended in another state."}, "notes": ["The moments are spins alone, and a site's is that within a sphere whose radius is about 0.4 of its atom's shortest bond.", "A label such as O1 counts that element's sites, in the structure's order.", "Without a U, the gap in r²SCAN+rVV10 of a compound with moments on an open d shell can be several times too narrow."], "caution": "Some of these results are doubtful; see the notes after them.", "structure": {"cell": {"a": 25.763, "c": 6.704}, "sites": [["Ni", "18c", 0.0078, 0.2971, 0], ["H", "9b", 0.1429, 0.8571, 0.2592], ["H", "9b", 0.1746, 0.8254, 0.9619], ["C", "9b", 0.1497, 0.8503, 0.4138], ["C", "9b", 0.1671, 0.8329, 0.8083], ["C", "18c", 0.0059, 0.4551, 0.3778], ["C", "18c", 0.0245, 0.4649, 0.1729], ["C", "18c", 0.0305, 0.4223, 0.0457], ["O", "18c", 0.0125, 0.3694, 0.1156], ["O", "18c", 0.0521, 0.2821, 0.2051], ["O", "18c", 0.0791, 0.3409, 0.8078]], "relaxed_in": "r²SCAN+rVV10", "starting_structure": "a measured one from the Crystallography Open Database"}, "values": {"magnetic_order": "antiferromagnetic", "kind_of_order_is_decided_in_this_method": false, "net_moment_μB_per_formula_unit": 0.0, "site_moments_μB": {"Ni": [1.6, -1.6], "O1": [0.08, -0.08], "O2": [0.04, -0.04], "O3": [0.06, -0.06]}, "list_of_orders": [{"order": "the ground state's order (spins opposed in none of the Ni–Ni pairs at 2.88 Å, none at 4.82 Å and all at 7.25 Å)", "energy_meV_per_magnetic_atom": -0.3}, {"order": "parallel spins", "energy_meV_per_magnetic_atom": 0}, {"order": "spins opposed in 1/3 of the Ni–Ni pairs at 2.88 Å, 1/3 at 4.82 Å and 2/3 at 7.25 Å", "energy_meV_per_magnetic_atom": 2.8}, {"order": "spins opposed in 1/3 of the Ni–Ni pairs at 2.88 Å, 1/3 at 4.82 Å and 1/3 at 7.25 Å", "energy_meV_per_magnetic_atom": 2.9}, {"order": "spins opposed in all of the Ni–Ni pairs at 2.88 Å, none at 4.82 Å and none at 7.25 Å", "energy_meV_per_magnetic_atom": 7.6}]}, "ground_state": {"method": "r²SCAN+rVV10", "program": "dft", "energy_above_hull_meV_per_atom": 265}, "notes_on_the_results": {"notes": ["The formula unit of a net moment is C4HNiO3.", "By their coarse meshes of k-points, the list's energies can be several meV off.", "The magnetic order is undecided, since the lowest states are too close to rank with confidence. One of them has a net moment of 2.0 μB per formula unit, and the values are for another. Spins are parallel out to 6.70 Å, and opposed in all of the Ni–Ni pairs at 7.25 Å and in all at 7.85 Å. The spins form (110) layers 1.6 to 7.6 Å apart, two up and two down.", "This is the lowest state found from 13 collinear starts. The list's distances and energies, per Ni, are from rougher runs with fewer k-points, on the structure relaxed from parallel spins. With the full k-points, and relaxed only where that promised a gain, this state lies 0.3 meV per Ni below parallel spins. Relaxing this order promised next to no gain, so its structure is the one to which the parallel start relaxed. The gap depends on the order: in r²SCAN+rVV10 and on the same k-points, another state, with a net moment of 2.0 μB per formula unit, has a gap that is 0.12 eV narrower. The list leaves out further states, from +2.9 up."]}}